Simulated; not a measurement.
{"property": "capture of carriers at a defect's level", "host": "wurtzite AlN", "formula": "AlN", "space_group": "P6_3mc", "defect": "C on a site of N next to Hf on a site of Al", "symbol": "C_N–Hf_Al", "level": "(+1/0)", "series": ["Capture at the levels of C_N–Hf_Al in wurtzite AlN", "Capture at the (+1/0) level of C_N in wurtzite AlN, alone and with a neighbouring defect", "Capture at the (+1/0) level of Hf_Al in wurtzite AlN, alone and with a neighbouring defect"], "method": "Every value is calculated by DFT, and not measured, in our plane-wave PAW DFT code. Each is under its method's name: the screened hybrid HSE06; DD-r²SCAN, which is r²SCAN with a share of 1/ε∞ = 0.236 of unscreened exact exchange; the middle-range hybrid HISS; or plain r²SCAN, whose gap is too narrow. The cell has 160 sites, on r²SCAN's lattice, with one mean-value k-point and smooth cutoffs centred on 480 eV (HSE06 and HISS) and 510 eV (DD-r²SCAN and r²SCAN). Each charge's start came from a search of many sites, shapes and spins in r²SCAN and HSE06, on an earlier build. HSE06 relaxed those starts. To find two states that a downhill path joins, one charge's structure is then given the other charge and relaxed. Each method relaxed both states at those spins, and followed each along the line through the minima, with closed shells kept unpolarised. Lower electronic states were searched for at both minima's structures, and not at the other points. The points take a looser SCF tolerance than the default, which moved a test's energy by under 0.2 meV. Where the carrier leaves its orbital on the defect, the difference of the two curves is extended as a straight line. Levels have Kumagai and Oba's correction (Phys. Rev. B 89, 195205), and count from that method's own band edges. The ions beyond the cell are added, as a second vibration that a point charge displaces, to the relaxation energies, Huang–Rhys factors, light, barriers and cross-sections. Cross-sections follow Alkauskas, Yan and Van de Walle (Phys. Rev. B 90, 075202), on each method's anharmonic curves. All take HSE06's electron–phonon coupling with the bands within 26 meV of the edge, uncorrected for the cell's charge, and a point charge's Sommerfeld factor at HSE06's harmonic mean mass. That analysis is by our own code. There is no spin–orbit coupling, dispersion term, vibrational entropy or narrowing of the gap by vibrations.", "lab_check": {"result": "This kind missed most of the marks that were set before it was compared with measurements. Only its levels passed. The figures are HSE06's, mostly for Si, Ge and GaN, and no gate oxide or silicon nitride was checked.", "levels": "Passed in HSE06 and DD-r²SCAN, and missed in the other two. 55 of 57 were found, and missed by 0.13 eV on average (10% of the gap), and by up to 0.67. DD-r²SCAN's missed by 0.13, HISS's by 0.18 and r²SCAN's by 0.28. Differences within a host missed by 0.14 eV, which is 90% of their mean size, though those over 0.2 eV had the right sign in 93% of pairs. The only three in oxides (Ga₂O₃ and ZnO) were all about 0.4 eV too shallow (34 to 71% of their depth). HSE06's gaps of GaN and AlN are 8% too narrow, and the other hybrids' 5 to 16% too wide. Oxides' gaps may be further off.", "relaxation_energies": "Missed. 20 were too large by 0.17 eV on average (53% of the measured mean), as an offset and not a factor, and the other hybrids' were larger still. In GaN about 0.07 eV of that comes from how the measured ones are defined. Changes within a host were good to 28%, and those over 0.1 eV had the right sign in 96% of pairs. Ten phonon energies were 37% too low, largely as they leave out the ions beyond the cell.", "light": "Missed. All 16 energies were too low, by 0.45 eV on average (17%; DD-r²SCAN's missed by 12% and HISS's by 11%) and by up to 1.3 in ZnO, though changes over 0.2 eV within a host all had the right sign. Ten widths in GaN were within 11% on average, but their order was unreliable.", "cross_sections": "Missed badly. 30 of 44 got a value. The 16 that release under three times their relaxation energy were off by a median factor of 10, and by up to 10⁵. The other 14 were off by a median factor of about 6,000, and by up to 10¹⁰ or more, nearly all too low, as were all 7 at attractive centres.", "barriers": "Missed. The cross-sections' own had a value for only 11, which missed by 0.02 eV on average, or as much as their size. Of the 16 classical barriers on the curves, 8 were under 0.1 eV, and the rest were 0.12 to 2.3 eV. So a high barrier or a small cross-section here doesn't show that the real capture is slow."}, "known_error": "A random sample, of 69 levels of 25 defects, was repeated in HSE06 in a cell about twice as large, at one k-point. In gaps over 2 eV the levels moved by 0.3% of the gap on average, the relaxation energies by 1.5% of their mean and the barriers by 5% of theirs. In narrower gaps those were 1.3%, 7% and 27%, the last mostly in a few cases. Cross-sections typically moved under twofold, but at worst by over 10⁵ (in Ge). By the later, fuller set of those repeats, about one in nine distances between the minima, and one in seven Huang–Rhys factors, moved by 10% or more. Searching 26 crossings in all coordinates changed their barriers by about 20% of their mean, and lowered 5 by over 0.1 eV. In a small cell, VASP's HSE06 repeated 172 sums of the two relaxation energies to 0.3% of their mean in the wider gaps, and to 0.5% in the narrower. In one more it ended in another electronic state, and was 55% higher. A barrier that rests on an extended curve is rough. Searching 61 defects again, with three times the random moves, found a lower state at 7 of their 183 stable charges (4%).", "definitions": "Q is the mass-weighted distance along the straight line from the higher charge's minimum (x = 0) to the lower's (x = 1). A charge's relaxation energy is its energy at the other's structure above its own minimum. Its phonon energy is from the cell's curvature along Q about that minimum, and its Huang–Rhys factor counts the phonons in its relaxation. A barrier on the curves is the least classical energy at which the two states meet, with the carrier at its band's edge. Tunnelling or a crossing off the line can make a real activation energy far lower, and a repulsive centre's field adds to it. Marcus's is (released − λ)²/4λ, for the mean relaxation energy λ, where the two are within twofold. A capture is inverted if it releases more than the final charge's relaxation energy. Light's energies are vertical ones, between the level and that band's edge. They're given where they lie in the gap and both charges keep the carrier on the defect, and don't show that it glows. A width is at half height, for a Gaussian. It takes one vibration along the line for all those in the cell, and so is narrower than they would give wherever soft and stiff ones both take part. A cross-section is for direct capture by many phonons alone, into one final structure, and is the coefficient over √(3kT/m), with the density-of-states mass. It leaves out capture through excited or hydrogen-like states, other vibrations, Auger capture and light, so a real one can be far larger. The carrier is taken to be in its band, though many oxides trap holes by themselves. A host's atom between the sites, with an empty site beside it, has sometimes just swung aside by about 1 Å, with its bonds whole. A small v is a vacancy.", "band_gap_eV": {"HSE06": 5.59, "DD-r²SCAN": 6.65, "HISS": 6.62, "r²SCAN": 4.91}, "level_above_valence_band_eV": {"HSE06": 1.04, "DD-r²SCAN": 1.58, "HISS": 1.5, "r²SCAN": 0.57}, "distance_between_the_minima_u½Å": {"HSE06": 1.68, "DD-r²SCAN": 1.57, "HISS": 1.54, "r²SCAN": 1.66}, "longest_move_of_an_atom_Å": {"HSE06": 0.14, "DD-r²SCAN": 0.13, "HISS": 0.13, "r²SCAN": 0.14}, "part_of_each_relaxation_energy_from_ions_beyond_the_cell_eV": 0.2, "states": [{"charge": 1, "net_spin_μB": 1, "structure_in_HSE06": "One C lies on a 4-fold site of N, with 3 Al at 1.97 Å and 1 Hf at 2.09 Å. One Hf lies on a 4-fold site of Al, with 3 N at 2.03 Å and 1 C at 2.09 Å. Those two atoms are 2.09 Å apart.", "relaxation_energy_eV": {"HSE06": 0.7, "DD-r²SCAN": 0.73, "HISS": 0.76, "r²SCAN": 0.65}, "phonon_energy_meV": {"HSE06": 39, "DD-r²SCAN": 43, "HISS": 44, "r²SCAN": 38}, "Huang_Rhys_factor": {"HSE06": 15.0, "DD-r²SCAN": 14.0, "HISS": 14.0, "r²SCAN": 14.0}}, {"charge": 0, "net_spin_μB": 0, "structure_in_HSE06": "One C lies on a 4-fold site of N, with 3 Al at 1.92 Å and 1 Hf at 2.04 Å. One Hf lies on a 4-fold site of Al, with 1 C at 2.04 Å and 4 N at 2.04 to 2.92 Å. Those two atoms are 2.04 Å apart.", "relaxation_energy_eV": {"HSE06": 0.73, "DD-r²SCAN": 0.75, "HISS": 0.78, "r²SCAN": 0.7}, "phonon_energy_meV": {"HSE06": 40, "DD-r²SCAN": 44, "HISS": 45, "r²SCAN": 39}, "Huang_Rhys_factor": {"HSE06": 15.0, "DD-r²SCAN": 15.0, "HISS": 14.0, "r²SCAN": 14.0}}], "electron_capture": {"reaction": "C_N–Hf_Al(+1) + e⁻ → C_N–Hf_Al(0)", "centre": "attractive", "energy_released_eV": {"HSE06": 4.55, "DD-r²SCAN": 5.07, "HISS": 5.11, "r²SCAN": 4.33}, "barrier_on_the_curves_eV": {"HSE06": "over 2.5", "DD-r²SCAN": "over 2.5", "HISS": "over 2.5", "r²SCAN": "over 2.5"}, "Marcus's_barrier_eV": {"HSE06": "over 2.5", "DD-r²SCAN": "over 2.5", "HISS": "over 2.5", "r²SCAN": "over 2.5"}, "emitted_light_eV": {"HSE06": 3.83, "DD-r²SCAN": 4.31, "HISS": 4.34, "r²SCAN": 3.64}, "its_width_at_0_K_eV": {"HSE06": 0.49, "DD-r²SCAN": 0.51, "HISS": 0.52, "r²SCAN": 0.48}, "absorbed_light_that_frees_the_carrier_eV": {"HSE06": 5.25, "DD-r²SCAN": 5.8, "HISS": 5.87}, "doubts_on_the_cross_section": "In HSE06 the capture releases over three times its relaxation energy, where one vibration gives far too little, and other routes usually take over. An attractive centre often captures much faster through its hydrogen-like states.", "direct_multiphonon_cross_section_at_300_K_cm²": {"HSE06": "under 1e-24", "DD-r²SCAN": "under 1e-24", "HISS": "under 1e-24", "r²SCAN": "under 1e-24"}, "in_HSE06": {"coupling_eV_per_u½Å": 0.016, "coupling_taken_at": "C_N–Hf_Al(0)", "Sommerfeld_factor_at_300_K": 11.0}}, "hole_capture": {"reaction": "C_N–Hf_Al(0) + h⁺ → C_N–Hf_Al(+1)", "centre": "neutral", "energy_released_eV": {"HSE06": 1.04, "DD-r²SCAN": 1.58, "HISS": 1.5, "r²SCAN": 0.57}, "barrier_rests_on_an_extended_curve_in": "DD-r²SCAN", "barrier_on_the_curves_eV": {"HSE06": 0.04, "r²SCAN": 0.0}, "Marcus's_barrier_eV": {"HSE06": 0.04, "DD-r²SCAN": 0.23, "HISS": 0.18, "r²SCAN": 0.0}, "emitted_light_eV": {"HSE06": 0.34, "DD-r²SCAN": 0.84, "HISS": 0.75}, "its_width_at_0_K_eV": {"DD-r²SCAN": 0.5, "HISS": 0.51}, "absorbed_light_that_frees_the_carrier_eV": {"HSE06": 1.77, "DD-r²SCAN": 2.33, "HISS": 2.28, "r²SCAN": 1.27}, "direct_multiphonon_cross_section_at_300_K_cm²": {"HSE06": 3.1e-15, "DD-r²SCAN": 5.5e-17, "HISS": 1.6e-16, "r²SCAN": 6.9e-15}, "its_range_among_the_hybrids_in_decades": 1.8, "in_HSE06": {"coupling_eV_per_u½Å": 0.029, "coupling_taken_at": "C_N–Hf_Al(+1)", "Sommerfeld_factor_at_300_K": 1.0, "coefficient_at_300_K_cm³_per_s": 2.9e-08, "cross_section_cm²": {"150 K": 3.8e-15, "450 K": 3e-15}, "its_activation_energy_near_300_K_eV": 0.0}}, "agreement_between_methods": {"the_level_lies": {"in the gap's lower half": "HSE06, DD-r²SCAN, HISS and r²SCAN"}, "the_lower_barrier_on_the_curves_is": {"the hole's": "HSE06, DD-r²SCAN, HISS and r²SCAN"}, "the_electron's_capture_is": {"inverted": "HSE06, DD-r²SCAN, HISS and r²SCAN"}, "the_hole's_capture_is": {"inverted": "HSE06, DD-r²SCAN and HISS", "not inverted": "r²SCAN"}, "range_of_λ_among_the_hybrids_as_percent_of_its_mean": 7}, "atoms_in_HSE06": {"orbital_that_takes_the_carrier": "By Löwdin's projections at x = 0.5 and one k-point, which can make like atoms differ, it has 54% on C1 (mostly p), 16% on Hf1 (mostly d), 5% on N6 (mostly p), 5% on N4 (mostly p) and 5% on N5 (mostly p), and 3% on the half of the atoms that is furthest from the defect.", "bonds_and_near_distances_that_change_most_Å_from_+1_to_0": ["N7–Hf1 3.008 → 2.923", "Al3–C1 1.974 → 1.919", "Al2–C1 1.973 → 1.918", "Al1–C1 1.973 → 1.918", "C1–Hf1 2.086 → 2.035", "N8–Al3 1.874 → 1.905"], "columns": "atom | place at x = 0, in Å from the defect's middle | move to x = 1, in Å | moments at x = 0 and 1, in μB | Bader charges likewise", "nearest_atoms": ["C1 | 0.00 0.00 1.04 | 0.00 0.00 -0.14 | 0.50 0.00 | -2.23 -2.72", "Hf1 | 0.00 0.00 -1.04 | 0.00 0.00 -0.09 | 0.18 0.00 | 2.31 2.27", "Al1 | 1.67 0.96 1.47 | -0.08 -0.05 0.00 | 0.03 0.00 | 2.46 2.46", "Al2 | -1.67 0.97 1.47 | 0.08 -0.05 0.00 | 0.03 0.00 | 2.46 2.46", "Al3 | 0.00 -1.93 1.47 | 0.00 0.09 0.00 | 0.03 0.00 | 2.46 2.46", "N1 | -1.67 0.97 -1.67 | -0.03 0.02 -0.02 | 0.00 0.00 | -2.27 -2.30", "N2 | 1.67 0.96 -1.67 | 0.03 0.02 -0.02 | 0.00 0.00 | -2.27 -2.30", "N3 | 0.00 -1.93 -1.67 | 0.00 -0.04 -0.02 | 0.00 0.00 | -2.27 -2.30", "N4 | 0.00 -1.81 3.36 | 0.00 -0.01 0.02 | 0.05 0.00 | -2.45 -2.49", "N5 | 1.57 0.91 3.36 | 0.01 0.01 0.02 | 0.05 0.00 | -2.45 -2.49", "N6 | -1.57 0.91 3.36 | -0.01 0.01 0.02 | 0.05 0.00 | -2.45 -2.49", "N7 | 0.00 0.00 -4.05 | 0.00 0.00 0.00 | 0.01 0.00 | -2.47 -2.48", "N8 | 1.57 -2.73 0.85 | -0.01 0.00 0.01 | 0.00 0.00 | -2.48 -2.49"]}, "curves_in_HSE06": {"columns": "x | Q in u½Å | the cell's energy in eV above its own minimum, of C_N–Hf_Al(+1) | of C_N–Hf_Al(0). Brackets mark a point that the curve leaves out, as one charge's electrons are changing their state there or before it, and a dash one that wasn't obtained.", "points": ["-2.28 | -3.84 | 2.593 | 5.418", "-1.67 | -2.80 | 1.396 | 3.641", "-1.09 | -1.83 | 0.599 | 2.264", "-0.53 | -0.89 | 0.141 | 1.222", "0.00 | 0.00 | 0.000 | 0.529", "0.25 | 0.42 | 0.032 | 0.298", "0.50 | 0.84 | 0.126 | 0.133", "0.75 | 1.26 | 0.283 | 0.033", "1.00 | 1.68 | 0.500 | 0.000", "1.51 | 2.54 | 1.124 | 0.141", "2.06 | 3.46 | (1.903) | 0.601", "2.61 | 4.39 | – | 1.400", "3.20 | 5.38 | – | 2.600"]}, "host_crystal": {"primitive_cell_Å": ["3.1071 0.0000 0.0000", "-1.5536 2.6908 0.0000", "0.0000 0.0000 4.9789"], "supercell_matrix": [[-4, 0, 0], [1, -2, 2], [2, 5, 0]], "nearest_image_Å": 12.4, "means_over_directions_in_r²SCAN": {"optical_permittivity": 4.24, "static_permittivity": 8.23, "mean_longitudinal_optical_phonon_meV": 113}, "masses_of_one_band_and_valley_in_HSE06": {"electron": {"density_of_states": 0.3, "harmonic_mean": 0.3}, "hole": {"density_of_states": 1.6, "harmonic_mean": 0.64}}}, "run_times": ["HSE06 relaxation and search for lower electronic states in our DFT code, 3 runs (160 atoms): 21 to 24 s each on one H100.", "HSE06 in our DFT code: both charges' relaxations, the points of both curves, and the searches for lower electronic states (160 atoms): 138 s on one H100.", "HSE06 relaxation of the perfect supercell, and band edges in the primitive cell, in our DFT code (160 atoms): 16 s on one H200.", "HSE06 electron–phonon couplings with the band edges in our DFT code (160 atoms): 90 s on one H100.", "DD-r²SCAN in our DFT code: both charges' relaxations, the points of both curves, and the searches for lower electronic states (160 atoms): 150 s on one H100.", "DD-r²SCAN relaxation of the perfect supercell, and band edges in the primitive cell, in our DFT code (160 atoms): 17 s on one H200.", "HISS in our DFT code: both charges' relaxations, the points of both curves, and the searches for lower electronic states (160 atoms): 197 s on one H100.", "HISS relaxation of the perfect supercell, and band edges in the primitive cell, in our DFT code (160 atoms): 34 s on one H200.", "r²SCAN in our DFT code: both charges' relaxations, the points of both curves, and the searches for lower electronic states (160 atoms): 518 s on 32 vCPUs (AMD EPYC 9755).", "r²SCAN relaxation of the perfect supercell, and band edges in the primitive cell, in our DFT code (160 atoms): 12 s on one H200."]}